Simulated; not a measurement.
{"formula": "Ni2Rh2AsP", "space_group": "P4mm", "property": "relaxed structure and formation energy", "method": {"name": "r²SCAN", "program": "dft", "known_error": "On compounds other than oxides and halides in our tests, it missed measured formation enthalpies by 0.06 eV per atom and volumes by 1.6% on average. Its competing phases and elements may have used any of our builds. Put on one zero, their energies agreed within 0.13 meV per atom in nine of ten, but about one magnetic run in fifty ended in another state."}, "notes": ["A learned potential took the relaxation's first steps, and DFT finished it. No distortion of lower symmetry was looked for, except any that an order of spins or orbitals brings, so the crystal may be unstable against one.", "The hull is built from a list of measured and predicted phases of these elements, in the same method. Most of those were relaxed by a learned potential and then loosely by DFT, which in a few left the potential's cell as it was.", "In our tests the cohesive energies of 22 transition metals missed by 0.4 eV per atom on average, and a compound carries its elements' errors in proportion.", "The states at the Fermi level are averaged over about 0.1 eV.", "A label such as Rh1 counts that element's sites, in the structure's order.", "Our list of phases has no other structure of this formula, so none was compared."], "structure": {"cell": {"a": 3.536, "c": 5.987}, "sites": [["Ni", "2c", 0.5, 0, 0], ["Rh", "1a", 0, 0, 0.3435], ["Rh", "1b", 0.5, 0.5, 0.6097], ["As", "1a", 0, 0, 0.7377], ["P", "1b", 0.5, 0.5, 0.2348]], "relaxed_in": "r²SCAN", "before_relaxation": {"source": "a calculated one from the Open Quantum Materials Database", "space_group": "P4mm", "cell": {"a": 3.564, "c": 6.064}, "sites": [["Ni", "2c", 0.5, 0, 0], ["Rh", "1a", 0, 0, 0.3412], ["Rh", "1b", 0.5, 0.5, 0.6101], ["As", "1a", 0, 0, 0.7367], ["P", "1b", 0.5, 0.5, 0.235]]}}, "values": {"formation_energy_eV_per_atom": -0.565, "energy_above_hull_meV_per_atom": 3, "cohesive_energy_eV_per_atom": 4.97, "band_gap_eV": 0.0, "states_at_fermi_level_per_eV_per_atom": 0.13, "unenhanced_sommerfeld_coefficient_mJ_per_K2_per_mol_of_atoms": 0.31, "density_g_per_cm3": 9.52, "volume_Å3_per_atom": 12.47, "magnetic_order": "none", "dimensions_of_bonding": 3, "is_polar": true, "nearest_neighbours_Å": {"Rh–P": 2.24, "Ni–P": 2.26, "Rh–As": 2.36}, "neighbours": {"Ni": "2 P at 2.26 Å, 2 As at 2.36 Å, 4 Ni at 2.50 Å and 4 Rh (2 at 2.71 and 2 at 2.93 Å) [NiP₂As₂ tetrahedron, angles 97 to 114°]", "Rh1": "1 As at 2.36 Å, 4 P at 2.58 Å, 4 Ni at 2.71 Å and 4 Rh at 2.96 Å", "Rh2": "1 P at 2.24 Å, 4 As at 2.61 Å, 4 Ni at 2.93 Å and 4 Rh at 2.96 Å", "As": "5 Rh (1 at 2.36 and 4 at 2.61 Å) and 4 Ni at 2.36 Å", "P": "5 Rh (1 at 2.24 and 4 at 2.58 Å) and 4 Ni at 2.26 Å"}, "lowest_mixture_of_other_formulas": [{"formula": "NiRhAs", "space_group": "P4/nmm", "share_of_atoms": 0.5, "formation_energy_eV_per_atom": -0.427, "structure_is_from": "the Materials Project"}, {"formula": "NiRhP", "space_group": "P4/nmm", "share_of_atoms": 0.5, "formation_energy_eV_per_atom": -0.708, "structure_is_from": "the Materials Project"}], "energy_above_that_mixture_meV_per_atom": 3}, "notes_on_the_results": {"notes": ["Through its 2 As and 2 P, Ni shares edges with 4 Ni and 4 Rh, and corners with 4 Ni (Ni–As/P–Ni 97 to 103°) and 12 Rh. Through its 1 As and 4 P, Rh1 shares edges with 4 Ni and 8 Rh, and corners with 12 Ni and 4 Rh (Rh–P–Rh 151°). Through its 4 As and 1 P, Rh2 shares edges with 4 Ni and 8 Rh, and corners with 12 Ni and 4 Rh (Rh–As–Rh 146°).", "The formation energy is relative to ferromagnetic fcc Ni, fcc Rh, black As (not its usual form) and black P (measured enthalpies usually start from red P or else from white P, which lies higher).", "No lower state came from starting with parallel spins.", "Its electrons could fill whole bands, but these overlap the next by at least 1.50 eV."]}, "run_times": {"relaxation_and_ground_state": ["The learned potential PET-OMat, first guess at the structure, which DFT may not use (6 atoms): 10 s on 4 vCPUs (AMD EPYC).", "r²SCAN single point, 5 runs (6 atoms): from 10 s (128 k-points, spin-polarised) to 21 s (1,210 k-points) on 4 vCPUs (AMD EPYC), summing to 73 s.", "r²SCAN relaxation (6 atoms, 486 k-points, 6 steps): 16 s on 4 vCPUs (AMD EPYC).", "r²SCAN single point with band energies (6 atoms, 576 k-points, bands at 270 k-points): 28 s on 4 vCPUs (AMD EPYC).", "Together these used 8.5 vCPU-minutes."]}}